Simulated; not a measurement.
{"material": "β-Al₁.₂₅Ga₀.₇₅O₃/β-Al₁.₅Ga₀.₅O₃ on β-Al₁.₅Ga₀.₅O₃(−201)", "family": "junctions of β-Ga₂O₃'s alloys", "design": {"substrate": "beta-Al1.5Ga0.5O3", "face": "-201", "first": "beta-Al1.25Ga0.75O3", "second": "beta-Al1.5Ga0.5O3"}, "junction": "β-Al₁.₂₅Ga₀.₇₅O₃/β-Al₁.₅Ga₀.₅O₃ on β-Al₁.₅Ga₀.₅O₃(−201)", "structure": "β-gallia", "substrate": "β-Al₁.₅Ga₀.₅O₃", "face": "(−201)", "method": {"program": "dft", "version": "0.2.0 for most permittivities and relaxations of superlattices", "settings": "PAW at 520 eV. Each layer is relaxed in r²SCAN as a strained bulk crystal. Its band edges are those of a dielectric-dependent hybrid, which is PBE0 with its share of exact exchange set once to the inverse of the layer's electronic permittivity in r²SCAN. r²SCAN adds the shifts from a finer k-mesh and from spin–orbit coupling. The potentials at the atoms of an r²SCAN superlattice line up the two layers, whose middles are held while the interfaces relax, and the barriers are the mean of its two interfaces'."}, "check_against_measurements": {"summary": "The barrier for electrons was compared with 10 measured junctions of β-(Al,Ga)₂O₃ on β-Ga₂O₃ (Bhuiyan et al., 2020, 2021 and 2023; Wakabayashi et al., 2018), each a valence offset from photoemission plus measured gaps, with up to 52% Al, which was rounded to eighths. Its mean error was 0.07 eV in a value and 0.12 eV in a change between two junctions, but nine of the ten come from one laboratory and are uncertain by 0.15 to 0.2 eV, and four are on (100), which isn't offered here since its calculated value depends by up to 0.2 eV on where the alloy's cell is cut. The barrier for holes, on which the type of alignment rests, failed its check, and the face's effect, alloys with In or more Al, other substrates and the gaps are unchecked.", "properties": {"barrier for electrons": {"bar": "met", "least_change_taken_as_resolved": "0.2 eV"}}, "failed": {"barrier for holes": "an error in a change of 0.133 eV, against a bar of 0.06 and 0.125 for predicting no change"}}, "warnings": "An alloy is one small ordered cell, the interfaces are undoped, and the atoms don't vibrate. Whether a layer could be grown, or would relax its strain, separate or take another structure, is untested.", "definitions": "The barrier for electrons is the second layer's conduction edge less the first's, and that for holes is the first's valence edge less the second's. Of the four methods, the last is the result, and the only one that the check against measurements speaks of. The substrate only sets the lattice in the plane. Strain is positive under tension, against a lattice that in an alloy is interpolated linearly between calculated ones.", "barriers_from_the_first_layer_into_the_second_eV": {"r²SCAN": {"electrons": 0.173, "holes": 0.034}, "HSE06": {"electrons": 0.158, "holes": 0.04}, "dielectric-dependent hybrid": {"electrons": 0.191, "holes": 0.104}, "that hybrid with spin–orbit coupling": {"electrons": 0.191, "holes": 0.104}}, "calculated_alignment": "straddling (type I)", "layers": [{"material": "β-Al₁.₂₅Ga₀.₇₅O₃", "is_an_ordered_model_of_an_alloy": true, "strains_along_the_cell_vectors_in_the_plane_percent": [-0.47, -0.54], "principal_strains_in_the_plane_percent": [-0.54, -0.47], "strain_along_the_growth_percent": 0.26, "mean_bonds_A": {"Al–O": 1.925, "Al–O in tetrahedra": 1.78, "Ga–O in tetrahedra": 1.834}, "electronic_permittivity_r2scan": 3.24, "share_of_exact_exchange": 0.308, "orbitals_of_the_edges_r2scan": {"valence": {"O 2p": 0.981, "Al 3p": 0.006, "Ga 4p": 0.005}, "conduction": {"O 2s": 0.307, "O 2p": 0.067, "Al 3s": 0.229, "Al 3p": 0.005, "Ga 4s": 0.38, "Ga 4p": 0.011}}, "gap_eV": {"r²SCAN": 4.244, "HSE06": 5.386, "dielectric-dependent hybrid": 6.748, "that hybrid with spin–orbit coupling": 6.748}, "structure_before_relaxing_A": {"symbols": ["O", "O", "O", "O", "O", "O", "O", "O", "O", "O", "O", "O", "Al", "Al", "Al", "Al", "Al", "Ga", "Ga", "Ga"], "cell": [[14.325153, 0.0, 0.0], [0.0, 2.942, 0.0], [3.367112, 0.0, 4.608296]], "positions": [[3.208915, 0.0, 1.0], [10.371492, 1.471, 1.0], [12.702268, 0.0, 1.013825], [5.539691, 1.471, 1.013825], [7.997561, 0.0, 1.221198], [15.160137, 1.471, 1.221198], [9.694705, 0.0, 3.387098], [2.532128, 1.471, 3.387098], [4.989998, 0.0, 3.594471], [12.152574, 1.471, 3.594471], [14.483351, 0.0, 3.608296], [7.320774, 1.471, 3.608296], [4.890755, 0.0, 0.02765], [12.053331, 1.471, 0.02765], [12.801511, 0.0, 4.580646], [5.638934, 1.471, 4.580646], [14.332228, 0.0, 1.774194], [7.169651, 1.471, 1.774194], [3.360038, 0.0, 2.834102], [10.522614, 1.471, 2.834102]]}, "structure_after_relaxing_A": {"symbols": ["O", "O", "O", "O", "O", "O", "O", "O", "O", "O", "O", "O", "Al", "Al", "Al", "Al", "Al", "Ga", "Ga", "Ga"], "cell": [[14.325153, 0.0, 0.0], [0.0, 2.942, 0.0], [3.358216, 0.0, 4.606095]], "positions": [[3.195044, -0.0, 0.979898], [10.401203, 1.471, 0.957703], [12.74047, 0.0, 0.97922], [5.499153, 1.471, 0.994354], [8.053322, 0.0, 1.173987], [15.138039, 1.471, 1.226969], [9.635228, -0.0, 3.423344], [2.48122, 1.471, 3.410347], [4.996894, 0.0, 3.653038], [12.176179, 1.471, 3.611484], [14.473855, -0.0, 3.581251], [7.293486, 1.471, 3.64102], [4.861218, -0.0, 0.007221], [12.06283, 1.471, 0.008291], [12.827163, 0.0, 4.574403], [5.616019, 1.471, 4.631603], [14.320493, -0.0, 1.777996], [7.150585, 1.471, 1.779674], [3.376933, 0.0, 2.829598], [10.534363, 1.471, 2.819545]]}}, {"material": "β-Al₁.₅Ga₀.₅O₃", "is_an_ordered_model_of_an_alloy": true, "strains_along_the_cell_vectors_in_the_plane_percent": [0.0, 0.0], "principal_strains_in_the_plane_percent": [0.0, 0.0], "strain_along_the_growth_percent": -0.07, "mean_bonds_A": {"Al–O": 1.928, "Al–O in tetrahedra": 1.771, "Ga–O in tetrahedra": 1.837}, "electronic_permittivity_r2scan": 3.16, "share_of_exact_exchange": 0.317, "orbitals_of_the_edges_r2scan": {"valence": {"O 2p": 0.98, "Al 3p": 0.01}, "conduction": {"O 2s": 0.3, "O 2p": 0.085, "Al 3s": 0.257, "Al 3p": 0.016, "Ga 4s": 0.339}}, "gap_eV": {"r²SCAN": 4.451, "HSE06": 5.583, "dielectric-dependent hybrid": 7.043, "that hybrid with spin–orbit coupling": 7.043}, "structure_before_relaxing_A": {"symbols": ["O", "O", "O", "O", "O", "O", "O", "O", "O", "O", "O", "O", "Al", "Al", "Al", "Al", "Al", "Ga", "Al", "Ga"], "cell": [[14.325153, 0.0, 0.0], [0.0, 2.942, 0.0], [3.343891, 0.0, 4.57529]], "positions": [[3.203876, 0.0, 0.992838], [10.366453, 1.471, 0.992838], [12.697159, 0.0, 1.006564], [5.534582, 1.471, 1.006564], [7.991407, 0.0, 1.212452], [15.153984, 1.471, 1.212452], [9.677637, 0.0, 3.362838], [2.515061, 1.471, 3.362838], [4.971885, 0.0, 3.568726], [12.134462, 1.471, 3.568726], [14.465169, 0.0, 3.582452], [7.302592, 1.471, 3.582452], [4.890615, 0.0, 0.027452], [12.053192, 1.471, 0.027452], [12.778429, 0.0, 4.547839], [5.615852, 1.471, 4.547839], [14.323288, 0.0, 1.761487], [7.160711, 1.471, 1.761487], [3.345757, 0.0, 2.813804], [10.508333, 1.471, 2.813804]]}, "structure_after_relaxing_A": {"symbols": ["O", "O", "O", "O", "O", "O", "O", "O", "O", "O", "O", "O", "Al", "Al", "Al", "Al", "Al", "Ga", "Al", "Ga"], "cell": [[14.325153, 0.0, 0.0], [0.0, 2.942, 0.0], [3.348501, 0.0, 4.571958]], "positions": [[3.188317, -0.0, 1.02636], [10.414998, 1.471, 0.946101], [12.755932, 0.0, 0.943099], [5.495073, 1.471, 0.998273], [8.058493, 0.0, 1.163634], [15.134179, 1.471, 1.226789], [9.615161, -0.0, 3.408324], [2.539475, 1.471, 3.345169], [4.917722, -0.0, 3.628859], [12.178581, 1.471, 3.573685], [14.485337, 0.0, 3.545599], [7.258656, 1.471, 3.625858], [4.839813, -0.0, 0.031655], [12.090668, 1.471, -0.023283], [12.83384, 0.0, 4.540303], [5.582986, 1.471, 4.595241], [14.320779, -0.0, 1.751688], [7.15176, 1.471, 1.763089], [3.352875, 0.0, 2.82027], [10.521894, 1.471, 2.808869]]}}], "superlattice": {"thicknesses_A": {"β-Al₁.₂₅Ga₀.₇₅O₃": 13.8, "β-Al₁.₅Ga₀.₅O₃": 13.7}, "atoms_held": [1, 4, 7, 10, 13, 16, 19, 22, 25, 28, 31, 34, 37, 40, 43, 46, 49, 52, 55, 58, 61, 64, 67, 70, 73, 76, 79, 82, 85, 88, 91, 94, 97, 100, 103, 106, 109, 112, 115, 118], "structure_before_relaxing_A": {"symbols": ["O", "O", "O", "O", "O", "O", "O", "O", "O", "O", "O", "O", "O", "O", "O", "O", "O", "O", "O", "O", "O", "O", "O", "O", "O", "O", "O", "O", "O", "O", "O", "O", "O", "O", "O", "O", "Al", "Al", "Al", "Al", "Al", "Al", "Al", "Al", "Al", "Al", "Al", "Al", "Al", "Al", "Al", "Ga", "Ga", "Ga", "Ga", "Ga", "Ga", "Ga", "Ga", "Ga", "O", "O", "O", "O", "O", "O", "O", "O", "O", "O", "O", "O", "O", "O", "O", "O", "O", "O", "O", "O", "O", "O", "O", "O", "O", "O", "O", "O", "O", "O", "O", "O", "O", "O", "O", "O", "Al", "Al", "Al", "Al", "Al", "Al", "Al", "Al", "Al", "Al", "Al", "Al", "Al", "Al", "Al", "Ga", "Ga", "Ga", "Al", "Al", "Al", "Ga", "Ga", "Ga"], "cell": [[14.325153, 0.0, 0.0], [0.0, 2.942, 0.0], [5.794998, 0.0, 27.534159]], "positions": [[3.195044, 0.0, 0.979898], [6.55326, 0.0, 5.585993], [9.911476, 0.0, 10.192088], [10.401203, 1.471, 0.957703], [13.759419, 1.471, 5.563798], [2.792482, 1.471, 10.169893], [12.74047, 0.0, 0.97922], [1.773533, 0.0, 5.585315], [5.131749, 0.0, 10.19141], [5.499153, 1.471, 0.994354], [8.857369, 1.471, 5.600449], [12.215585, 1.471, 10.206544], [8.053322, 0.0, 1.173987], [11.411538, 0.0, 5.780082], [14.769754, 0.0, 10.386177], [0.812886, 1.471, 1.226969], [4.171102, 1.471, 5.833064], [7.529318, 1.471, 10.439159], [9.635228, 0.0, 3.423344], [12.993444, 0.0, 8.029439], [16.35166, 0.0, 12.635534], [2.48122, 1.471, 3.410347], [5.839436, 1.471, 8.016442], [9.197652, 1.471, 12.622537], [4.996894, 0.0, 3.653038], [8.35511, 0.0, 8.259133], [11.713326, 0.0, 12.865228], [12.176179, 1.471, 3.611484], [15.534395, 1.471, 8.217579], [4.567458, 1.471, 12.823674], [14.473855, 0.0, 3.581251], [3.506918, 0.0, 8.187346], [6.865134, 0.0, 12.793441], [7.293486, 1.471, 3.64102], [10.651702, 1.471, 8.247115], [14.009918, 1.471, 12.85321], [4.861218, 0.0, 0.007221], [8.219434, 0.0, 4.613316], [11.57765, 0.0, 9.219411], [12.06283, 1.471, 0.008291], [1.095893, 1.471, 4.614386], [4.454109, 1.471, 9.220481], [12.827163, 0.0, 4.574403], [16.185379, 0.0, 9.180498], [5.218442, 0.0, 13.786593], [5.616019, 1.471, 4.631603], [8.974235, 1.471, 9.237698], [12.332451, 1.471, 13.843793], [14.320493, 0.0, 1.777996], [3.353556, 0.0, 6.384091], [6.711772, 0.0, 10.990186], [7.150585, 1.471, 1.779674], [10.508801, 1.471, 6.385769], [13.867017, 1.471, 10.991864], [3.376933, 0.0, 2.829598], [6.735149, 0.0, 7.435693], [10.093365, 0.0, 12.041788], [10.534363, 1.471, 2.819545], [13.892579, 1.471, 7.42564], [2.925642, 1.471, 12.031735], [13.262965, 0.0, 14.844645], [16.611466, 0.0, 19.416603], [5.634814, 0.0, 23.988561], [6.164493, 1.471, 14.764386], [9.512994, 1.471, 19.336344], [12.861495, 1.471, 23.908302], [8.505427, 0.0, 14.761384], [11.853928, 0.0, 19.333342], [15.202429, 0.0, 23.9053], [15.569721, 1.471, 14.816558], [4.593069, 1.471, 19.388516], [7.94157, 1.471, 23.960474], [3.807988, 0.0, 14.981919], [7.156489, 0.0, 19.553877], [10.50499, 0.0, 24.125835], [10.883674, 1.471, 15.045074], [14.232175, 1.471, 19.617032], [17.580676, 1.471, 24.18899], [5.364656, 0.0, 17.226609], [8.713157, 0.0, 21.798567], [12.061658, 0.0, 26.370525], [12.614123, 1.471, 17.163454], [15.962624, 1.471, 21.735412], [19.311125, 1.471, 26.30737], [14.99237, 0.0, 17.447144], [18.340871, 0.0, 22.019102], [7.364219, 0.0, 26.59106], [7.928076, 1.471, 17.39197], [11.276577, 1.471, 21.963928], [14.625078, 1.471, 26.535886], [10.234832, 0.0, 17.363884], [13.583333, 0.0, 21.935842], [16.931834, 0.0, 26.5078], [17.333304, 1.471, 17.444143], [6.356652, 1.471, 22.016101], [9.705153, 1.471, 26.588059], [14.914461, 0.0, 13.84994], [3.937809, 0.0, 18.421898], [7.28631, 0.0, 22.993856], [7.840163, 1.471, 13.795002], [11.188664, 1.471, 18.36696], [14.537165, 1.471, 22.938918], [8.583335, 0.0, 18.358588], [11.931836, 0.0, 22.930546], [15.280337, 0.0, 27.502504], [15.657634, 1.471, 18.413526], [19.006135, 1.471, 22.985484], [2.234485, 1.471, 0.023283], [10.070274, 0.0, 15.569973], [13.418775, 0.0, 20.141931], [16.767276, 0.0, 24.713889], [17.226408, 1.471, 15.581374], [6.249756, 1.471, 20.153332], [9.598257, 1.471, 24.72529], [13.427523, 0.0, 16.638555], [16.776024, 0.0, 21.210513], [5.799372, 0.0, 25.782471], [6.271389, 1.471, 16.627154], [9.61989, 1.471, 21.199112], [12.968391, 1.471, 25.77107]]}, "structure_after_relaxing_A": {"symbols": ["O", "O", "O", "O", "O", "O", "O", "O", "O", "O", "O", "O", "O", "O", "O", "O", "O", "O", "O", "O", "O", "O", "O", "O", "O", "O", "O", "O", "O", "O", "O", "O", "O", "O", "O", "O", "Al", "Al", "Al", "Al", "Al", "Al", "Al", "Al", "Al", "Al", "Al", "Al", "Al", "Al", "Al", "Ga", "Ga", "Ga", "Ga", "Ga", "Ga", "Ga", "Ga", "Ga", "O", "O", "O", "O", "O", "O", "O", "O", "O", "O", "O", "O", "O", "O", "O", "O", "O", "O", "O", "O", "O", "O", "O", "O", "O", "O", "O", "O", "O", "O", "O", "O", "O", "O", "O", "O", "Al", "Al", "Al", "Al", "Al", "Al", "Al", "Al", "Al", "Al", "Al", "Al", "Al", "Al", "Al", "Ga", "Ga", "Ga", "Al", "Al", "Al", "Ga", "Ga", "Ga"], "cell": [[14.325153, 0.0, 0.0], [0.0, 2.942, 0.0], [5.794998, 0.0, 27.534159]], "positions": [[3.177648, 0.0, 0.969181], [6.55326, 0.0, 5.585993], [9.914471, 0.0, 10.192607], [10.419039, 1.471, 0.960917], [13.759419, 1.471, 5.563798], [2.78965, 1.471, 10.169114], [12.765292, 0.0, 0.964696], [1.773533, 0.0, 5.585315], [5.13028, 0.0, 10.187545], [5.489085, 1.471, 0.999297], [8.857369, 1.471, 5.600449], [12.215534, 1.471, 10.211134], [8.055232, 0.0, 1.1742], [11.411538, 0.0, 5.780082], [14.766923, -0.0, 10.392982], [0.817342, 1.471, 1.24327], [4.171102, 1.471, 5.833064], [7.528984, 1.471, 10.432856], [9.636603, 0.0, 3.423931], [12.993444, 0.0, 8.029439], [16.343613, -0.0, 12.637615], [2.483382, 1.471, 3.412699], [5.839436, 1.471, 8.016442], [9.204367, 1.471, 12.612812], [4.993187, 0.0, 3.649469], [8.35511, 0.0, 8.259133], [11.725782, -0.0, 12.880177], [12.179978, 1.471, 3.610459], [15.534395, 1.471, 8.217579], [4.562249, 1.471, 12.813647], [14.474716, -0.0, 3.58704], [3.506918, 0.0, 8.187346], [6.862232, 0.0, 12.779906], [7.292919, 1.471, 3.639527], [10.651702, 1.471, 8.247115], [14.007113, 1.471, 12.870842], [4.843621, -0.0, 0.014838], [8.219434, 0.0, 4.613316], [11.57809, -0.0, 9.220158], [12.096915, 1.471, -0.004921], [1.095893, 1.471, 4.614386], [4.452644, 1.471, 9.218425], [12.828847, -0.0, 4.57672], [16.185379, 0.0, 9.180498], [5.217374, 0.0, 13.772125], [5.612456, 1.471, 4.628418], [8.974235, 1.471, 9.237698], [12.344788, 1.471, 13.864294], [14.331309, -0.0, 1.786372], [3.353556, 0.0, 6.384091], [6.711607, 0.0, 10.978858], [7.146306, 1.471, 1.77821], [10.508801, 1.471, 6.385769], [13.865145, 1.471, 11.003593], [3.372425, 0.0, 2.819088], [6.735149, 0.0, 7.435693], [10.109766, 0.0, 12.042648], [10.536969, 1.471, 2.822535], [13.892579, 1.471, 7.42564], [2.915746, 1.471, 12.031329], [13.279594, -0.0, 14.854027], [16.611466, 0.0, 19.416603], [5.63165, -0.0, 23.988165], [6.147448, 1.471, 14.761115], [9.512994, 1.471, 19.336344], [12.864231, 1.471, 23.909005], [8.482281, -0.0, 14.775145], [11.853928, 0.0, 19.333342], [15.204077, -0.0, 23.909265], [15.579994, 1.471, 14.81115], [4.593069, 1.471, 19.388516], [7.941298, 1.471, 23.956056], [3.806264, -0.0, 14.981693], [7.156489, 0.0, 19.553877], [10.507359, 0.0, 24.118945], [10.880004, 1.471, 15.028323], [14.232175, 1.471, 19.617032], [17.580422, 1.471, 24.194512], [5.36361, 0.0, 17.22601], [8.713157, 0.0, 21.798567], [12.070628, 0.0, 26.367888], [12.613865, 1.471, 17.1621], [15.962624, 1.471, 21.735412], [19.304863, 1.471, 26.314475], [14.995444, -0.0, 17.450649], [18.340871, 0.0, 22.019102], [7.352793, 0.0, 26.576929], [7.92464, 1.471, 17.393057], [11.276577, 1.471, 21.963928], [14.631286, 1.471, 26.545975], [10.234624, 0.0, 17.358189], [13.583333, 0.0, 21.935842], [16.936165, -0.0, 26.521644], [17.333957, 1.471, 17.445635], [6.356652, 1.471, 22.016101], [9.709185, 1.471, 26.570245], [14.933057, 0.0, 13.840917], [3.937809, 0.0, 18.421898], [7.285519, 0.0, 22.992993], [7.807748, 1.471, 13.807257], [11.188664, 1.471, 18.36696], [14.53889, 1.471, 22.940821], [8.581698, 0.0, 18.356486], [11.931836, 0.0, 22.930546], [15.282189, -0.0, 27.517353], [15.660569, 1.471, 18.416787], [19.006135, 1.471, 22.985484], [2.222464, 1.471, 0.003674], [10.060471, 0.0, 15.561815], [13.418775, 0.0, 20.141931], [16.76752, -0.0, 24.725615], [17.230948, 1.471, 15.583064], [6.249756, 1.471, 20.153332], [9.600029, 1.471, 24.713487], [13.432005, -0.0, 16.646818], [16.776024, 0.0, 21.210513], [5.785112, -0.0, 25.781228], [6.268993, 1.471, 16.624106], [9.61989, 1.471, 21.199112], [12.979188, 1.471, 25.771316]]}}, "run_times": ["r²SCAN relaxation of a strained layer in the DFT code, 2 runs (20 atoms): 22 to 25 s each on 16 vCPUs (AMD EPYC, Intel Xeon).", "r²SCAN bands and permittivity of a strained layer in the DFT code, 2 runs (20 atoms): 34 to 74 s each on 16 vCPUs (AMD EPYC, Intel Xeon).", "r²SCAN, HSE06, dielectric-dependent hybrid and spin–orbit levels of a strained layer in the DFT code, 2 runs (20 atoms): 31 to 84 s each on 16 vCPUs (AMD EPYC).", "r²SCAN relaxation of the superlattice (120 atoms): 44 s on 16 vCPUs (AMD EPYC)."]}